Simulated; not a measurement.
{"formula": "YAu2In", "space_group": "Fm-3m", "property": "vacancy", "of": {"defect": "In vacancy", "ends_as": "Au on In's site beside a vacancy of Au", "charge": 0}, "method": {"name": "r²SCAN supercell, relaxed in a fixed cell", "program": "dft", "known_error": "In 25 pure metals the vacancy's energy was 0.3 eV from the measured one on average and up to 1.1 eV off; no alloy or metallic compound was checked, and of magnetic compounds only two oxides, whose O vacancies were 0.3 and 0.9 eV too high."}, "notes": ["It is in a supercell of 48 atoms that repeats every 9.8 Å.", "Its cell was run without spin, so no moment was looked for.", "In the compound the chemical potential of In is at most its element's, and wherever it is lower, the vacancy costs less by as much.", "The values leave out spin–orbit coupling."], "caution": "Some of these results are doubtful; see the notes after them.", "values": {"formation_energy_with_its_atom_put_in_its_element_eV": 1.16, "the_same_with_no_atom_moved_eV": 1.82, "element_as": "tetragonal In (space group I4/mmm)", "change_of_net_moment_muB": null}, "structure": {"cell": {"a": 6.951}, "sites": [["Y", "4a", 0, 0, 0], ["Au", "8c", 0.25, 0.25, 0.25], ["In", "4b", 0.5, 0.5, 0.5]], "relaxed_in": "r²SCAN", "starting_structure": "a measured one from the Crystallography Open Database"}, "ground_state": {"method": "r²SCAN", "program": "dft", "energy_above_hull_meV_per_atom": 0, "magnetic_order": "none"}, "notes_on_the_results": {"notes": ["The energy with no atom moved is rough, since it adds the gain by relaxing as found on the relaxation's coarser k-points.", "Relaxing moves the nearest atoms: 8 Au by between 2.96 Å inwards and 0.10 Å outwards; 6 Y by 0.06 to 0.17 Å inwards. One Au atom moves into the empty site and leaves its own, so the defect is an antisite beside a vacancy of Au. The distances that shorten by 0.4 Å or more, to under 3.6 Å, are 3 Au–Y from 5.76 to 3.38 Å, 3 Au–Au from 4.92 to 3.03 Å, 3 Au–Au from 3.48 to 3.03 Å and 1 Au–Au from 6.02 to 3.06 Å.", "The final run's finer k-points raised the vacancy's energy by 0.09 eV, which is included. One Au lies 7.6 Å away, about as far as the supercell reaches, yet its bond to one Au, which is 5.8 Å from the defect, goes from 3.48 to 3.61 Å. So the distortion may be that of the defect and its copies together, and a lone one's may differ. A learned potential (PET-OMat) gave DFT its first guess. It also pushed the atoms around this vacancy to look for other minima, and the lowest that it reached in that way led DFT to the form that counts. Such a search can miss a still lower one. Also relaxed: the same site from its first guess, 0.59 eV higher (its largest move is Au's 0.13 Å). That comparison is only on the relaxation's coarser k-points."]}, "run_times": {"this_property": ["The learned potential PET-OMat, relaxations of a supercell with a vacancy (47 atoms, 1 defect position): 27 s on 16 vCPUs (AMD EPYC).", "r²SCAN relaxation in a fixed cell, 3 runs (18 k-points): from 22 s (47 atoms, 3 steps) to 1.9 min (47 atoms, 10 steps) on 16 vCPUs (AMD EPYC), summing to 3.2 min.", "r²SCAN single point, 2 runs (4 atoms): 5 s (6×6×6 k-mesh) and 7 s (12×12×12 k-mesh) on 4 vCPUs (AMD EPYC).", "r²SCAN single point, 2 runs (47 atoms): 21 s (18 k-points) and 3.5 min (144 k-points) on 16 vCPUs (AMD EPYC).", "Together these used 2.0 vCPU-hours.", "Its runs, timed or not, include those on the perfect crystal, but not any shared ones behind its element's energy."]}}